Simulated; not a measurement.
{"formula": "NbSe2Cl2", "space_group": "P-1", "property": "doping limits", "method": {"name": "r²SCAN+rVV10 supercells of the charged native defects, at one k-point, corrected for their size, and set against HSE06's band edges", "program": "VASP 6.6.1, with our DFT code for the band edges and the permittivity, and pydefect 0.10.1 for the correction", "known_error": "Where two crystals' limits differed by 0.75 eV or more, the one with the lower value had reached the higher measured carrier density in 26 of 26 p-type pairs, mostly against three oxides, and 36 of 47 n-type ones, and in wide gaps the limits can be too hopeful by 0.7 eV or more."}, "notes": ["The limits are from vacancies of Nb, Se and Cl; the vacancy of a whole Se₂ group; interstitial Nb, Se and Cl; the antisites Nb on Se, Nb on Cl, Se on Nb, Se on Cl, Cl on Nb and Cl on Se. Net charges are in brackets, with any spin. The elements' usual charges are no guide here, so each is taken with its electrons paired at growing charges of both signs, up to one that is too great for it, and beyond 4 only as far as its ions' full charges lead. Unpaired electrons are tried where one of those states has a level for them. A listed state needn't be the defect's stable one anywhere in the gap, and at a high charge may include carriers that the host traps beside it. A defect that rebuilds its bonds in a way that wasn't calculated may cost less, which would make a limit too hopeful. No group was calculated as an interstitial. The supercell has 50 atoms, and its images lie 10.3 Å apart. There, at one mean-value k-point, away from Γ, VASP relaxed 218 defect structures with PBEsol, and then, with r²SCAN+rVV10, each defect's best at each charge that it held. A relaxation stops, often at its first step in the second functional, once it is predicted to gain under 4 meV more in the first or 8 meV in the second, and that gain is counted. One that runs out of steps may have up to 50 meV left. The size correction (after Kumagai and Oba) uses a static permittivity of 4.8 to 8.5 by axis.", "A limit is the Fermi level at which the first of these native defects costs nothing, and says nothing of whether a dopant dissolves or is shallow. The growth may be as rich in Cl as the element is at 0 K, and isn't limited by the hot gas.", "The remaining notes are on the crystal's structure and ground state.", "The gap in r²SCAN+rVV10 is typically 20 to 30% too narrow, by our tests."], "structure": {"cell": {"a": 6.346, "b": 6.54, "c": 7.294, "alpha": 66.94, "beta": 68.6, "gamma": 60.99}, "sites": [["Nb", "2i", 0.128, 0.2427, -0.0001], ["Se", "2i", 0.0837, 0.6048, 0.6672], ["Se", "2i", 0.2684, 0.4539, 0.1455], ["Cl", "2i", 0.1594, 0.9871, 0.7836], ["Cl", "2i", 0.4229, 0.8534, 0.2175]], "relaxed_in": "r²SCAN+rVV10", "starting_structure": "a measured one from the Crystallography Open Database"}, "values": {"host_band_gap_eV": 1.88, "p_type_limit_above_valence_band_eV": -1.02, "n_type_limit_below_conduction_band_eV": 0.21, "growth_for_these_limits": "the best for each doping", "are_only_lower_bounds": true}, "ground_state": {"method": "r²SCAN+rVV10", "program": "our DFT code", "energy_above_hull_meV_per_atom": 0, "magnetic_order": "none"}, "notes_on_the_results": {"notes": ["Aligned by the mean electrostatic potential, HSE06's valence-band top lies 0.35 eV below r²SCAN+rVV10's, and its conduction-band bottom 0.36 eV above r²SCAN+rVV10's, whose gap is 1.16 eV with the supercell's settings. The chemical potentials are bounded by the crystal's competing phases, calculated in our DFT code with r²SCAN+rVV10 at 0 K. Any lower form of its own formula is ignored.", "p-type limit: −1.02 eV, counted from the valence-band top into the gap, and so inside the band. Only with the Fermi level there would the Cl vacancy (+) cost nothing. This is in the growth that favours p-type doping most, with chemical potentials, counted from the elements at 0 K, of −3.40 eV for Nb, 0.00 eV for Se and −1.21 eV for Cl, in equilibrium with elemental Se and solid NbCl₅ from the Materials Project.", "In that growth, with the Fermi level at the valence-band top, the formation energies, in the order in which the donors would pin it, are 1.02 eV for the Cl vacancy (+), 1.09 eV for Se on Cl (+), 1.11 eV for Cl on Se (+, spin 1), 2.42 eV for interstitial Se (2+), 4.37 eV for Nb on Se (3+), 1.49 eV for interstitial Cl (+, spin 1), 3.33 eV for the Se₂ vacancy (2+), 3.34 eV for Nb on Cl (2+), 5.30 eV for interstitial Nb (3+), 1.80 eV for interstitial Se (+, spin 1/2), 3.66 eV for Nb on Se (2+, spin 1/2), 4.34 eV for interstitial Nb (2+, spin 1/2), 2.43 eV for Se on Nb (+), 3.00 eV for the Se₂ vacancy (+, spin 1/2), 3.14 eV for interstitial Nb (+), 3.35 eV for Nb on Cl (+, spin 1/2) and 3.80 eV for Nb on Se (+). Where a defect costs more at a greater charge, by these energies it never takes that charge with the Fermi level in the gap. Around the Cl vacancy (+), its 2 nearest Nb (at first 2.61 Å away) move by 0.1 to 0.3 Å outwards, and its nearest Cl (at first 3.08 Å away) moves about 0.4 Å inwards.", "n-type limit: 0.21 eV, counted from the conduction-band bottom into the gap. With the Fermi level there, Se on Cl (3−) costs nothing. By HSE06's edges that is too near the edge to tell whether n-type doping is hindered. This is in the growth that favours n-type doping most, with chemical potentials, counted from the elements at 0 K, of −3.01 eV for Nb, −0.12 eV for Se and −1.29 eV for Cl, in equilibrium with solid NbCl₅ from the Materials Project and solid NbSeCl₃ from the Materials Project.", "In that growth, with the Fermi level at the conduction-band bottom, the formation energies, in the order in which the acceptors would pin it, are −0.64 eV for Se on Cl (3−), −0.44 eV for Cl on Se (3−), −0.38 eV for Cl on Se (4−, spin 1/2), −0.36 eV for Se on Cl (4−, spin 1/2), −0.17 eV for the Se vacancy (2−), −0.07 eV for Cl on Se (−), −0.04 eV for Se on Cl (−), 0.18 eV for interstitial Cl (3−), 0.26 eV for the Se vacancy (4−), 1.12 eV for the Nb vacancy (5−), 1.02 eV for the Nb vacancy (4−, spin 1/2), 0.83 eV for the Nb vacancy (3−), 1.21 eV for interstitial Se (4−), 0.63 eV for the Nb vacancy (2−, spin 1/2), 1.11 eV for Se on Nb (3−), 1.88 eV for Se on Nb (5−), 0.38 eV for the Se vacancy (−, spin 1/2), 1.16 eV for the Cl vacancy (3−), 2.84 eV for Se on Nb (7−), 1.63 eV for Se on Nb (4−, spin 1/2), 2.76 eV for Cl on Nb (6−), 4.14 eV for Se on Nb (8−, spin 1/2), 3.85 eV for Cl on Nb (7−, spin 1/2), 2.76 eV for the Se₂ vacancy (5−, spin 3/2), 2.33 eV for the Se₂ vacancy (4−), 2.46 eV for Cl on Nb (4−), 1.91 eV for Cl on Nb (3−, spin 1/2), 1.30 eV for interstitial Se (2−), 0.68 eV for interstitial Cl (−), 2.86 eV for interstitial Nb (4−, spin 1/2), 4.59 eV for Nb on Cl (5−, spin 1/2), 2.79 eV for the Se₂ vacancy (3−, spin 1/2), 1.00 eV for the Cl vacancy (−), 3.06 eV for interstitial Nb (3−, spin 1), 4.43 eV for Nb on Cl (4−), 1.11 eV for the Nb vacancy (−), 3.42 eV for Nb on Se (3−), 2.63 eV for Cl on Nb (2−), 2.92 eV for the Se₂ vacancy (2−, spin 1), 1.53 eV for interstitial Se (−, spin 1/2), 3.19 eV for interstitial Nb (2−, spin 1/2), 3.39 eV for Nb on Se (2−, spin 1/2), 1.74 eV for Se on Nb (−), 3.75 eV for Nb on Cl (2−), 3.25 eV for Cl on Nb (−, spin 1/2), 3.38 eV for Nb on Cl (−, spin 1/2), 3.55 eV for the Se₂ vacancy (−, spin 3/2), 3.55 eV for Nb on Se (−) and 3.83 eV for interstitial Nb (−, spin 1). Where a defect costs more at a greater charge, by these energies it never takes that charge with the Fermi level in the gap. Se on Cl (3−) has 2 Nb at 2.65 Å, 1 Se at 3.16 Å and 1 Cl at 3.25 Å, where Cl had 2 Nb at 2.61 Å, 1 Cl at 3.08 Å and 1 Se at 3.21 Å.", "The Nb vacancy (+), the Se vacancy (2+), the Se vacancy (+), the Cl vacancy (3+), the Cl vacancy (2+), the Se₂ vacancy (4+), the Se₂ vacancy (3+), interstitial Nb (5+), interstitial Nb (4+), interstitial Se (4+), interstitial Se (3+), interstitial Cl (3+), interstitial Cl (2+), Nb on Se (5+), Nb on Se (4+), Nb on Cl (4+), Nb on Cl (3+), Se on Nb (3+), Se on Nb (2+), Se on Cl (3+), Se on Cl (2+), Cl on Nb (2+), Cl on Nb (+), Cl on Se (3+) and Cl on Se (2+) are left out, since each doesn't hold that charge here, and takes electrons from the valence band or from distant atoms. The Se vacancy (3−) is left out, since it doesn't hold that charge here, and gives electrons to the conduction band or to distant atoms. The Cl vacancy (4−) is left out, since it gave no energy, so a limit may in truth lie deeper in the gap. Whether a defect holds a charge was tested only in PBEsol or r²SCAN, so a state that is left out might be held with the Fermi level between r²SCAN's band edge and HSE06's. Both limits lie beyond r²SCAN's own band edges, so such a state could pin the Fermi level sooner. A hole or an electron in a wide orbital that is made of a band's own states is taken to move with that band's edge from r²SCAN to HSE06. The formation energies above include that change, which is 0.71 eV for interstitial Se (2+), 0.35 eV for interstitial Se (+, spin 1/2), 0.71 eV for Se on Cl (+), 0.35 eV for Cl on Se (+, spin 1), 0.36 eV for the Se vacancy (−, spin 1/2) and 0.36 eV for the Se₂ vacancy (−, spin 3/2). Far inside a band, a charge state that wasn't calculated can form first. So may one that the defect doesn't hold at the band's edge. Such a limit can therefore be too hopeful, by up to about 1 eV.", "A self-trapped electron in the perfect crystal, which isn't counted here, costs nothing with the Fermi level perhaps 0.27 eV below the conduction-band bottom, so by this method it pins the Fermi level there first."]}, "run_times": {"this_property": ["Our DFT code, r²SCAN single point, 2 runs (10 atoms): 7 s (48 k-points) and 22 s (180 k-points) on 4 vCPUs.", "Our DFT code, r²SCAN single point with band energies, 4 runs (10 atoms): from 10 s (100 k-points, bands at 4 k-points) to 38 s (48 k-points, bands at 190 k-points) on 4 vCPUs (Intel Xeon), summing to 90 s.", "Our DFT code, HSE06 single point with band energies (10 atoms, 72 k-points, bands at 3 k-points): 4.8 min on 16 vCPUs (Intel Xeon Platinum 8259CL).", "Our DFT code, r²SCAN DFPT Γ-point phonons, permittivity and Born charges with their ground state (10 atoms, 100 k-points, further k-points of its own for the field's response): 57 s on 16 vCPUs (AMD EPYC).", "pydefect, finite-size charge corrections, 291 runs: 2 to 5 s each on 4 vCPUs, summing to 11 min.", "Its runs, timed or not, include those on the perfect crystal, and any on an element, but not those behind its hull of competing phases."]}}